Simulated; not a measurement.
{"formula": "ZnSc2S4", "space_group": "Fd-3m", "property": "self-trapping of a carrier as a small polaron", "of": {"carrier": "electron"}, "method": {"name": "r²SCAN supercell at one k-point, searched from several distortions in PBEsol, with the carrier's self-interaction avoided by taking its energy from an orbital of the distorted, neutral cell and its forces from a run with a twentieth of it", "program": "VASP 6.6.1, with our DFT code for the permittivities", "known_error": "In 34 cases in oxides and halides, of which only three were free holes, it agreed with measurement on whether a carrier traps itself."}, "notes": ["A starting distortion around a single atom was calculated for Sc and Zn, and for no other element."], "caution": "The crystal's structure or ground state is in some doubt; see the notes after the results.", "values": {"trapping_energy_eV": 0.0}, "structure": {"origin_choice": 2, "cell": {"a": 10.491}, "sites": [["Zn", "8a", 0.125, 0.125, 0.125], ["Sc", "16d", 0.5, 0.5, 0.5], ["S", "32e", 0.2545, 0.2545, 0.2545]], "relaxed_in": "r²SCAN", "starting_structure": "a calculated one from the Materials Project"}, "ground_state": {"method": "r²SCAN", "program": "our DFT code", "energy_above_hull_meV_per_atom": 3, "magnetic_order": "none"}, "notes_on_the_results": {"notes": ["The supercell has 56 atoms, and its images lie 10.5 Å apart. In that cell, at one mean-value k-point, away from Γ, VASP relaxed three starting distortions with PBEsol, in which none bound the electron, and then the likeliest of them with r²SCAN. In r²SCAN, at that k-point, the undistorted cell's lowest empty orbital is 71% on Sc, 19% on Zn and 10% on S, counting only what lies within spheres about the atoms, which would miss much of it if it is s-like.", "No self-trapped electron was found. From the likeliest starting structure it spread too far to count as localised in both functionals, even when the forces that it exerts on the atoms were artificially increased. So the trapping energy is given as 0. A large polaron, wider than the cell, isn't ruled out.", "The remaining notes are on the crystal's structure and ground state.", "Learned potentials relaxed some other structures of this formula and put them higher, and DFT didn't calculate them, so one may still be lower.", "At its size, the gap in r²SCAN is typically 20 to 40% too narrow, by our tests, and can be under half the real one."]}, "run_times": {"this_property": ["Our DFT code, r²SCAN single point (14 atoms, 3×3×3 k-mesh): 7 s on 4 vCPUs (AMD EPYC).", "Our DFT code, r²SCAN DFPT Γ-point phonons, permittivity and Born charges with their ground state (14 atoms, 5×5×5 k-mesh, further k-points of its own for the field's response): 49 s on 16 vCPUs (AMD EPYC)."]}}